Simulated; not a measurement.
{"fragment": "O2", "formula": "O2", "face": "C54-TiSi₂(111)", "about": "Part of a network of reactions for the thermal atomic layer deposition of TiSi2 on itself. The slab was cut from the crystal at rev-vdW-DF2's lattice (a = 4.805, b = 8.267, c = 8.541 Å), and is 6.9 Å thick, with its lowest 42% of atoms held and Si outermost. In rev-vdW-DF2 it had the lowest surface energy of 26 endings of 9 low-index faces that aren't polar, each in its smallest cell, at chemical potentials midway between those of the film's equilibria with its two neighbouring solids. In rev-vdW-DF2's tests of this slab with Cl, CO and an adatom, a finer k-mesh than the energies' moved an energy of adsorption by up to 0.01 eV (1.1%), a wider cell (where the site was the same) by 0.006 eV (0.5%), and more held layers by 0.04 eV (3.5%), where the percentages are of those energies' mean size. The film is taken to be this form of the crystal, though it may grow in another, or be amorphous.", "method": "Plane-wave PAW DFT. rev-vdW-DF2 made the structures and vibrations, from starts that learned potentials proposed, and r²SCAN+rVV10, optB88-vdW and RPBE are single points on those structures. optB88-vdW is close kin to rev-vdW-DF2, so their agreement shows little, and RPBE has no dispersion, so it binds large fragments too weakly. A star marks what is adsorbed. Each fragment is alone in its cell on a clean face, where a film that grows is crowded and rough. Energies are electronic, with no zero-point energy unless they say so. The slab is Ti24Si48, with its lowest 30 atoms held, in a cell of 1.36 nm² by 22.5 Å, with a dipole correction. Its k-mesh is 2×2 shifted for structures and 3×3 for energies, which are extrapolated from a Gaussian smearing of 0.2 eV. Each energy had a search for lower electronic states. rev-vdW-DF2's also tested for a magnet, and the other methods have spin only where it found one. Free molecules and solids were relaxed in rev-vdW-DF2 too, in cells and meshes of their own, and each method has one cutoff for them and the slab. Atoms count as bonded within 1.22 times the sum of their covalent radii plus 0.1 Å, and hollows of different stacking aren't told apart. Wavenumbers are with the slab held still, so by the reduced mass the stretch of a bond to one of its atoms is too low, by up to about half where that atom is much the lighter.", "search": "The learned potential PET-MAD relaxed 40 starts, which were made by bringing the free molecule down onto the face, and as that could put its centre on the slab, 24 more that were docked. It then tried 16 changes to the lowest. Another learned potential relaxed 48 more starts. DFT relaxed 5 of the proposed structures.", "known_errors": ["Against 9 binding energies of H, O and small molecules on Ru, Rh and Ir, derived from measurements, the mean absolute error was 0.33 eV (29% of the mean size) in rev-vdW-DF2, 0.49 (43%) in r²SCAN+rVV10, 0.33 (29%) in optB88-vdW and 0.29 (25%) in RPBE. In rev-vdW-DF2, all of them were too strong. RPBE's error is mostly that of NH₃ and two alkanes, which it binds too weakly or not at all. In rev-vdW-DF2, 7 differences between them of over 0.2 eV (0.61 on average) were 25% off, and 100% had the right sign. So rev-vdW-DF2 missed our pass mark (0.2 eV and 25%, with differences under 50% off and 85% right in sign). Trends between faces are barely tested. No measured case had a halogen, a precursor or a large ligand, or was on Mo or a compound.", "A random 75 early fragments were searched again, about three times as hard and from another seed. In rev-vdW-DF2 that found a state over 0.1 eV lower (3% of a mean formation energy) in 6 of them, by at most 0.8 eV. The larger ones among them had had about 50 to 65 starts on PET-MAD, where later ones have 112."], "first_starts_that_became_something_else_on_PET-MAD": {"2 O*": 36}, "adsorption_energy_eV": {"reaction": "O2(g) → O2*", "unpaired_electrons_in_the_gas": 2, "rev-vdW-DF2": -2.47, "r²SCAN+rVV10": -2.33, "optB88-vdW": -2.54, "RPBE": -1.8, "range": "0.74 eV, 32% of their mean size (0.21 eV without RPBE)", "signs": "agree"}, "formation_energy_eV": {"reaction": "2 H2O(g) → O2* + 2 H2(g)", "rev-vdW-DF2": 2.38, "r²SCAN+rVV10": 2.63, "optB88-vdW": 2.23, "RPBE": 2.92, "range": "0.69 eV, 27% of their mean size (0.40 eV without RPBE)", "signs": "agree"}, "desorption": {"about": "Whole, by detailed balance with an ideal gas, assuming that every collision sticks with no barrier, on 15 sites a nm². It may react sooner. The adsorbate's atoms vibrate harmonically on a rigid slab, with imaginary modes and those under 50 cm⁻¹ raised to that, which understates the entropy of what is loosely bound.", "°C": [200, 300, 400], "rev-vdW-DF2_zero_point_change_on_adsorbing_eV": 0.04, "free_energy_of_adsorption_at_10_Pa_eV": {"rev-vdW-DF2": [-1.29, -1.05, -0.81], "r²SCAN+rVV10": [-1.15, -0.91, -0.67], "optB88-vdW": [-1.36, -1.12, -0.88], "RPBE": [-0.62, -0.38, -0.14]}, "log10_rate_constant_per_s": {"rev-vdW-DF2": [-9.6, -5.1, -2.0], "r²SCAN+rVV10": [-8.1, -3.9, -1.0], "optB88-vdW": [-10.3, -5.7, -2.5], "RPBE": [-2.4, 0.8, 3.0], "range": [7.9, 6.5, 5.5], "range_without_RPBE": [2.2, 1.8, 1.5]}}, "in_rev-vdW-DF2": {"bonded": "O to 1 Si; O to 1 Ti", "bonds_to_the_slab_Å": {"O1–Si(s)": [1.69], "O2–Ti(s)": [1.92]}, "own_bonds_Å": {"O1–O2": 1.49}, "bader_charge_e": -1.38, "bader_charges_e": {"O1": -0.82, "O2": -0.56}, "work_function_eV": {"clean": 4.68, "with_it": 5.02}, "d_band_centre_of_the_bonded_atoms_when_clean_eV": 1.13, "largest_move_of_a_slab_atom_Å": 0.53, "wavenumbers_cm-1": "85 150 195 430 597 666", "poses_and_their_eV_above_it_on_the_structures_mesh": [["O to 1 Si; O to 1 Ti", 0.0], ["O to 1 Si; O to 1 Ti", 0.19], ["O to 1 Ti; O to 1 Si", 0.19], ["O to 1 Si (×2)", 0.54]], "structure_Å": "O1 0.00 0.00 1.57; O2 0.68 1.21 1.03; Si(s) -0.43 -0.75 0.12; Ti(s) 1.05 1.38 -0.84"}, "doubts": ["Some of these results are doubtful; see the notes after them."], "notes_on_the_results": {"doubts": ["In DFT 1 of its 5 starts didn't stay whole, and the lowest of those became 2 O*, so this minimum may be a high and short-lived one, whose energy is no guide to how strongly the face binds it."]}, "run_times": ["a search for a fragment's poses with the learned potential PET-MAD (74 atoms): 292 s on 16 vCPUs (AMD EPYC).", "relaxations with a learned potential, and not DFT (74 atoms): 8 s on one shared H100.", "rev-vdW-DF2 relaxation of a slab, 6 runs (72 to 74 atoms): 25 to 605 s each on 16 vCPUs (AMD EPYC, Intel Xeon).", "rev-vdW-DF2 single point on a slab, with a search for lower electronic states, 3 runs (72 to 74 atoms): 15 to 188 s each on 16 vCPUs (AMD EPYC).", "r²SCAN+rVV10 single point on a slab, with a search for lower electronic states, 2 runs (72 to 74 atoms): 68 to 104 s each on 16 vCPUs (AMD EPYC).", "optB88-vdW single point on a slab, with a search for lower electronic states, 2 runs (72 to 74 atoms): 23 to 35 s each on 16 vCPUs (AMD EPYC).", "RPBE single point on a slab, with a search for lower electronic states, 2 runs (72 to 74 atoms): 31 s each on 16 vCPUs (AMD EPYC).", "rev-vdW-DF2 force constants of an adsorbate by finite differences in the DFT code (74 atoms): 149 s on 16 vCPUs (AMD EPYC)."]}